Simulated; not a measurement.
{"formula": "Sr3SiO5", "space_group": "I4/mcm", "property": "relaxed structure and formation energy", "method": {"name": "r²SCAN", "program": "dft", "known_error": "On oxides and halides in our tests, it missed measured formation enthalpies by 0.07 eV per atom and volumes by 1% on average. Its competing phases and elements may have used any of our builds. Put on one zero, their energies agreed within 0.13 meV per atom in nine of ten, but about one magnetic run in fifty ended in another state."}, "notes": ["A learned potential took the relaxation's first steps, and DFT finished it. No distortion of lower symmetry was looked for, except any that an order of spins or orbitals brings, so the crystal may be unstable against one.", "The hull is built from a list of measured and predicted phases of these elements, in the same method. Most of those were relaxed by a learned potential and then loosely by DFT, which in a few left the potential's cell as it was.", "A label such as Sr1 counts that element's sites, in the structure's order.", "The formation energy is relative to fcc Sr (ferromagnetic in r²SCAN, unlike the real metal; the moments lower that metal by about 8 meV per Sr atom), diamond Si and O₂ molecules.", "The relaxed crystal is itself among the listed phases, one from the Materials Project.", "The gap in r²SCAN is typically 20 to 30% too narrow, by our tests."], "values": {"formation_energy_eV_per_atom": -3.214, "energy_above_hull_meV_per_atom": 11, "cohesive_energy_eV_per_atom": 5.91, "band_gap_eV": 4.65, "gap_is_direct": false, "least_direct_gap_eV": 4.67, "density_g_per_cm3": 4.83, "volume_Å3_per_atom": 14.17, "magnetic_order": "none", "dimensions_of_bonding": 3, "is_polar": false, "nearest_neighbours_Å": {"Si–O": 1.63, "Sr–O": 2.48}, "neighbours": {"Sr1": "10 O (2 at 2.70 and 8 at 2.86 Å)", "Sr2": "8 O (2 at 2.48, 2 at 2.52 and 4 at 2.78 Å)", "Si": "4 O at 1.63 Å [SiO₄ tetrahedron, angles 105 to 112°]", "O1": "6 Sr (4 at 2.52 and 2 at 2.70 Å)", "O2": "1 Si at 1.63 Å and 5 Sr (1 at 2.48, 2 at 2.78 and 2 at 2.86 Å)"}, "shortest_distances_of_other_pairs_Å": {"Sr–Si": 3.23, "Sr–Sr": 3.53}, "lowest_mixture_of_other_formulas": [{"formula": "Sr2SiO4", "space_group": "P2_1/c", "share_of_atoms": 0.778, "formation_energy_eV_per_atom": -3.296, "structure_is_from": "the Materials Project"}, {"formula": "SrO", "space_group": "Fm-3m", "share_of_atoms": 0.222, "formation_energy_eV_per_atom": -2.976, "structure_is_from": "the Materials Project"}], "energy_above_that_mixture_meV_per_atom": 11}, "measured": ["Measured on Sr3SiO5 (P4/ncc): volume 14.32 Å³/atom (diffraction).", "Measured on Sr3SiO5 (P4/ncc): volume 14.44 Å³/atom (diffraction)."], "structure": {"cell": {"a": 6.868, "c": 10.816}, "sites": [["Sr", "4a", 0, 0, 0.25], ["Sr", "8h", 0.1817, 0.6817, 0], ["Si", "4b", 0, 0.5, 0.25], ["O", "4c", 0, 0, 0], ["O", "16l", 0.1331, 0.6331, 0.3421]], "relaxed_in": "r²SCAN", "before_relaxation": {"source": "a calculated one from the Materials Project", "space_group": "I4/mcm", "cell": {"a": 6.949, "c": 10.913}, "sites": [["Sr", "4a", 0, 0, 0.25], ["Sr", "8h", 0.1834, 0.6834, 0], ["Si", "4b", 0, 0.5, 0.25], ["O", "4c", 0, 0, 0], ["O", "16l", 0.1328, 0.6328, 0.3423]]}}, "notes_on_the_results": {"notes": ["Through its 10 O, Sr1 shares faces with 8 Sr, edges with 4 Sr and 4 Si, and corners with 10 Sr. Through its 8 O, Sr2 shares faces with 9 Sr, edges with 2 Si, and corners with 6 Sr and 2 Si. Through its 4 O, Si shares edges with 8 Sr, and corners with 4 Sr.", "Another structure of this formula, a measured one (COD 4001112) in space group P4/ncc, lies 5 meV per atom below the crystal. That structure has a formation energy of −3.219 eV per atom and 14.5 Å³ per atom, and is listed with 36 atoms in its primitive cell. On its own mesh of k-points, that structure's gap is 4.7 eV in r²SCAN.", "No moments survive from a start with parallel spins.", "The band gap is indirect, from the zone-boundary point k = (0.5, 0.5, 0) to Γ. The least direct gap lies at Γ. Here k is in the reciprocal axes of the conventional cell."]}, "run_times": {"relaxation_and_ground_state": ["The learned potential PET-MAD, first guess at the structure, which DFT may not use (18 atoms): 12 s on 4 vCPUs (AMD EPYC).", "r²SCAN single point, 2 runs (18 atoms): 10 s (144 k-points) and 13 s (75 k-points, spin-polarised) on 4 vCPUs (Intel Xeon 6975P-C).", "r²SCAN relaxation (18 atoms, 75 k-points, 5 steps): 14 s on 4 vCPUs (Intel Xeon Platinum 8488C).", "r²SCAN single point with band energies, 2 runs (18 atoms, 75 k-points): 10 s (bands at 42 k-points) and 18 s (bands at 18 k-points) on 4 vCPUs.", "Together these used 5.1 vCPU-minutes."]}}